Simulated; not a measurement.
{"formula": "Ba2Ni7F18", "space_group": "P-1", "property": "a calculation that gave no result", "of": {"calculation": "magnetocrystalline anisotropy", "settings": {"functional": "r2SCAN", "self-consistent": false}}, "method": {"name": "magnetocrystalline anisotropy, for the crystal as relaxed in r²SCAN+U (U = 2.4 eV on Ni)", "program": "dft"}, "notes": ["The remaining notes are on the crystal's structure and ground state.", "In our tests on five chlorides and bromides, the gap in r²SCAN with a U was up to 1.5 eV too narrow. We have tested no fluoride, whose gap may be several eV too narrow.", "r²SCAN+U can choose the wrong magnetic order, or give one to a crystal that really has none."], "structure": {"cell": {"a": 6.922, "b": 7.225, "c": 7.446, "alpha": 94.44, "beta": 93.24, "gamma": 115.76}, "sites": [["Ba", "2i", 0.3132, 0.6928, 0.1339], ["Ni", "1a", 0, 0, 0], ["Ni", "2i", 0.1818, 0.3848, 0.6962], ["Ni", "2i", 0.1903, 0.8769, 0.6823], ["Ni", "2i", 0.3948, 0.2786, 0.3825], ["F", "2i", 0.0807, 0.2833, 0.929], ["F", "2i", 0.0964, 0.1249, 0.2602], ["F", "2i", 0.0986, 0.6055, 0.7796], ["F", "2i", 0.1084, 0.7717, 0.4257], ["F", "2i", 0.283, 0.0077, 0.9436], ["F", "2i", 0.2953, 0.1754, 0.6212], ["F", "2i", 0.318, 0.5128, 0.4727], ["F", "2i", 0.4802, 0.5615, 0.8232], ["F", "2i", 0.4957, 0.9224, 0.6812]], "relaxed_in": "r²SCAN+U (U = 2.4 eV on Ni)", "starting_structure": "a measured one from the Crystallography Open Database"}, "ground_state": {"method": "r²SCAN+U", "program": "dft", "energy_above_hull_meV_per_atom": 0, "magnetic_order": "ferrimagnetic"}, "notes_on_the_results": {"notes": ["The anisotropy is not settled, since the spins' response to spin–orbit coupling comes out unstable. An unstable response may be the method's fault, or the calculated collinear order may be no minimum."]}, "run_times": {"this_calculation": ["r²SCAN single point with force-theorem magnetic anisotropy, stopped by an error, 3 runs (27 atoms, 36 k-points, spin-polarised): 71 s to 2.4 min each on 16 vCPUs (AMD EPYC), summing to 4.8 min."]}}